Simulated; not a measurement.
{"formula": "CrRh6Cu", "space_group": "P4/mmm", "property": "magnetic moments under pressure", "method": {"name": "r²SCAN, from cells of slightly less and more volume with the shape and atoms relaxed, at 0 K", "program": "dft", "known_error": "In our tests of r²SCAN on three strongly magnetic metals, the net moment's fall with pressure was within 12% of the measured one in two of them, but three times too small in YFe₂, and in 29 crystals whose d ln m/d ln V was 1 or more, another meta-GGA found no magnetic order in half, and typically differed by a factor of two in the rest."}, "notes": ["The remaining notes are on the crystal's structure and ground state.", "r²SCAN puts the magnetic metals Cr, Fe and Co too low in energy beside many of their compounds, so one that has been made can seem unstable, most of all where that element is among its competing phases.", "r²SCAN can give a metal moments that are too large, or that the real one lacks, and can choose the wrong order."], "caution": "The crystal's structure or ground state is in some doubt; see the notes after the results.", "structure": {"cell": {"a": 3.768, "c": 7.544}, "sites": [["Cr", "1a", 0, 0, 0], ["Rh", "1c", 0.5, 0.5, 0], ["Rh", "1d", 0.5, 0.5, 0.5], ["Rh", "4i", 0, 0.5, 0.2475], ["Cu", "1b", 0, 0, 0.5]], "relaxed_in": "r²SCAN", "starting_structure": "a calculated one from the Alexandria database"}, "values": {"log_moment_slope_with_log_volume": 1.89, "hydrostatic_bulk_modulus_GPa": 240}, "ground_state": {"method": "r²SCAN", "program": "dft", "energy_above_hull_meV_per_atom": 31, "magnetic_order": "antiferromagnetic", "kind_of_order_is_decided_in_this_method": false}, "notes_on_the_results": {"notes": ["With 2% less and more volume (steps of 0.02 in ln V), and the shape and atoms relaxed, in the same magnetic order, the pressure changes by +5.05 and −4.56 GPa, which is a bulk modulus of 240 GPa. Each 1% of volume changes a by 0.34% and c by 0.33%.", "The integral of the spin density's size, which is 0.45 μB per atom, changes by −3.85% when squeezed and by +3.71% when stretched, so d ln m/d ln V is 1.89.", "The remaining notes are on the crystal's structure and ground state.", "The magnetic order is undecided, since the lowest states are too close to rank with confidence."]}, "run_times": {"this_property": ["r²SCAN relaxation in a fixed cell, 5 runs (16 atoms, 400 k-points, spin-polarised): from 14 s (1 step) to 68 s (3 steps) on 16 vCPUs, summing to 3.3 min."]}}